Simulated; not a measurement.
{"material": "amorphous Ge₂₄Ga₁₉Te₅₇", "family": "selector and phase-change alloys", "design": {"base": "Te", "second": "Ge", "second_percent": 24, "third": "Ga", "third_percent": 19, "fourth": null, "fourth_percent": 0}, "nominal_atomic_percent": {"Ga": 19.0, "Ge": 24.0, "Te": 57.0}, "method": "One cell of this glass, which learned potentials quenched from the melt and DFT then relaxed. One cell's values scatter about the glass's. The melts were cooled under a load, which was chosen to bring six trial glasses near their measured densities. So fast a quench leaves more disorder than a real glass has, and the composition may really crystallise or unmix. VASP then calculated the cells in r²SCAN+rVV10 at one k-point, without spin. A cell counts as relaxed if no force is over 0.15 eV/Å. A learned potential proposes how the ions follow a strain or a field, and directions in which it slides are pinned. That can leave one cell's modulus a fifth too high. The moduli are Voigt's averages, an upper bound. Neighbours are counted within 0.4 Å of the sum of their covalent radii but not across four-membered rings, and their means are over the atoms. The mean bond length averages each kind of bond's median. The formation energy is from the elements' crystals and molecules, whose runs had their own cutoff and k-meshes, with no correction. The electrons' responses are plain r²SCAN's. The spectrum is of independent electrons on a finer mesh, with the empty bands raised by HSE06's shift. Tauc's line is fitted where α is 100,000 to 400,000 per cm. The index is at 1550 nm, from that spectrum alone. The index leaves out the defects' absorption, below the Tauc gap or under 0.25 eV in r²SCAN. A nearly gapless cell's index can be a fifth from the others'.", "check_against_measurements": {"summary": "Against measurements on chalcogenide films and glasses, this method's mean error, and its root-mean-square error in a change, were: density 3% low and 4% (32 cases, and 1 with no value); Young's modulus 14% low and 20% (32 cases); index 7% high and 11% (18 cases); dielectric constant κ 4% high and 24% (8 cases, and 2 with no value); Tauc gap 22% low and 29% (27 cases). Over amorphous materials of all sorts, they were 1% high and 2% for 50 bond lengths, and 1% high and 13% for 53 coordination numbers. Between like materials the Tauc gap did no better than predicting no change. There were too few cases to judge dielectric constant κ. No formation energy or thermal conductivity was compared.", "properties": {"density": {"bar": "met", "least_change_taken_as_resolved": "10%"}, "Young's modulus": {"bar": "missed, with an error in a change of 20%, against a bar of 13% and 44% for predicting no change", "least_change_taken_as_resolved": "22%"}, "refractive index": {"bar": "missed, with an error in a change of 11%, against a bar of 3.5% and 22% for predicting no change", "least_change_taken_as_resolved": "13%"}, "mean bond length": {"bar": "missed, with an error in a change of 2.7% among films, against a bar of 2% and 22% for predicting no change", "least_change_taken_as_resolved": "4%"}, "mean coordination number": {"bar": "missed, with an error in a change of 13% (15% among films), against a bar of 10% and 69% for predicting no change", "least_change_taken_as_resolved": "17%"}}, "failed": {"Tauc gap, between like materials": "an error in a change of 29%, against a bar of 9% and 24% for predicting no change"}}, "atoms_in_the_cell": {"Ga": 18, "Ge": 23, "Te": 55}, "density_g_per_cm3": 5.368, "youngs_modulus_gpa": 26.496, "mean_coordination": 3.042, "mean_bond_length_angstrom": 2.686, "formation_energy_ev_per_atom": -0.107, "bulk_modulus_gpa": 20.235, "shear_modulus_gpa": 10.336, "failures": [], "structure_from_the_learned_potential": {"cubic_cell_side_angstrom": 14.565, "positions_angstrom": {"Ga": [[13.287, 2.462, 3.387], [11.61, 8.445, 5.329], [1.247, 8.71, 5.32], [13.675, 13.864, 1.315], [6.473, 11.083, 14.304], [3.773, 13.107, 0.016], [4.608, 13.65, 6.515], [4.028, 7.497, 7.616], [5.462, 2.245, 0.166], [2.204, 5.33, 13.585], [10.184, 9.808, 13.066], [13.66, 7.806, 12.432], [5.789, 5.239, 13.326], [2.703, 8.355, 12.529], [5.705, 2.579, 7.726], [8.713, 9.808, 2.527], [10.169, 12.23, 0.852], [13.547, 10.58, 7.947]], "Ge": [[1.381, 11.267, 11.953], [7.218, 6.193, 9.523], [12.695, 3.807, 12.151], [2.291, 1.832, 2.932], [3.165, 1.148, 9.879], [6.229, 10.468, 5.567], [6.376, 9.473, 9.762], [2.205, 1.051, 5.465], [12.81, 0.374, 11.37], [8.988, 2.329, 12.165], [13.195, 1.238, 7.687], [12.938, 5.799, 13.668], [2.692, 5.484, 4.872], [9.559, 3.515, 0.459], [6.504, 13.454, 8.107], [1.988, 3.404, 6.374], [5.376, 8.434, 4.316], [9.941, 2.992, 8.836], [12.394, 4.949, 6.599], [13.798, 11.384, 4.187], [9.294, 11.404, 7.543], [11.705, 12.763, 4.873], [11.72, 5.654, 2.836]], "Te": [[11.026, 2.468, 6.523], [0.196, 2.292, 11.653], [1.717, 13.674, 13.026], [7.827, 4.267, 7.73], [11.258, 14.065, 2.275], [13.947, 0.545, 5.158], [12.439, 8.257, 7.762], [10.698, 3.132, 2.957], [7.431, 0.627, 13.805], [5.34, 6.133, 5.74], [7.694, 11.942, 9.874], [7.626, 9.234, 12.928], [11.243, 4.846, 10.166], [14.022, 4.788, 4.4], [10.981, 9.693, 1.055], [3.943, 3.331, 12.782], [7.732, 12.19, 1.803], [7.018, 7.881, 2.326], [3.295, 4.193, 2.519], [0.635, 9.491, 13.868], [9.602, 0.76, 9.997], [4.598, 10.066, 7.651], [2.409, 14.033, 7.947], [2.894, 8.243, 3.338], [0.312, 5.38, 0.814], [5.747, 13.195, 12.716], [4.746, 6.669, 10.012], [11.543, 8.645, 11.201], [0.846, 12.278, 2.375], [5.972, 0.945, 9.749], [6.818, 4.301, 1.128], [1.249, 6.476, 11.255], [3.708, 10.372, 11.233], [8.434, 8.212, 8.5], [10.391, 12.546, 12.817], [11.446, 1.809, 13.353], [1.453, 7.163, 7.387], [7.956, 5.533, 11.924], [14.131, 11.837, 10.196], [8.474, 13.755, 6.448], [14.512, 3.624, 8.03], [4.337, 0.465, 1.772], [13.67, 8.717, 3.647], [10.027, 10.49, 4.772], [0.936, 11.188, 6.223], [3.458, 3.6, 8.582], [4.145, 7.087, 14.323], [10.138, 6.378, 4.874], [13.271, 12.98, 13.375], [11.78, 12.549, 7.853], [0.098, 1.768, 1.211], [4.442, 12.116, 4.453], [10.474, 6.033, 0.051], [4.14, 10.706, 0.847], [5.326, 1.446, 5.438]]}}, "structure_relaxed_by_dft": {"cubic_cell_side_angstrom": 14.544, "positions_angstrom": {"Ga": [[13.24, 2.538, 3.34], [11.564, 8.38, 5.326], [1.221, 8.673, 5.323], [13.662, 13.846, 1.31], [6.54, 11.064, 14.38], [3.835, 13.082, 0.036], [4.505, 13.554, 6.535], [3.983, 7.489, 7.579], [5.476, 2.288, 0.129], [2.183, 5.342, 13.554], [10.197, 9.818, 13.117], [13.663, 7.871, 12.382], [5.792, 5.253, 13.239], [2.797, 8.344, 12.428], [5.607, 2.572, 7.784], [8.737, 9.788, 2.622], [10.149, 12.215, 0.955], [13.527, 10.5, 7.901]], "Ge": [[1.481, 11.251, 11.893], [7.16, 6.156, 9.443], [12.735, 3.776, 12.041], [2.314, 1.754, 2.924], [3.128, 1.077, 9.895], [6.238, 10.513, 5.485], [6.326, 9.43, 9.689], [2.207, 1.191, 5.533], [12.78, 0.356, 11.417], [9.139, 2.349, 12.169], [13.147, 1.213, 7.676], [12.947, 5.807, 13.542], [2.7, 5.5, 4.782], [9.456, 3.536, 0.318], [6.414, 13.377, 8.124], [1.917, 3.527, 6.416], [5.414, 8.393, 4.301], [9.869, 2.91, 8.797], [12.293, 4.929, 6.622], [13.745, 11.389, 4.175], [9.232, 11.391, 7.591], [11.649, 12.826, 4.915], [11.659, 5.7, 2.752]], "Te": [[10.966, 2.38, 6.486], [0.249, 2.252, 11.52], [1.779, 13.633, 13.027], [7.767, 4.216, 7.658], [11.254, 14.084, 2.306], [13.89, 0.606, 5.113], [12.401, 8.163, 7.752], [10.659, 3.163, 2.828], [7.525, 0.747, 13.847], [5.309, 6.078, 5.735], [7.599, 11.857, 9.906], [7.66, 9.23, 12.947], [11.164, 4.806, 10.104], [13.955, 4.84, 4.409], [11.01, 9.688, 1.131], [3.944, 3.33, 12.721], [7.718, 12.173, 1.95], [7.082, 7.836, 2.345], [3.306, 4.14, 2.528], [0.753, 9.455, 13.84], [9.643, 0.672, 10.042], [4.616, 10.07, 7.595], [2.264, 14.061, 7.898], [2.892, 8.1, 3.335], [0.276, 5.376, 0.787], [5.886, 13.205, 12.779], [4.691, 6.651, 9.975], [11.519, 8.743, 11.174], [0.86, 12.258, 2.365], [5.92, 0.899, 9.764], [6.788, 4.375, 1.086], [1.259, 6.464, 11.225], [3.887, 10.436, 11.266], [8.339, 8.155, 8.313], [10.365, 12.561, 12.895], [11.597, 1.857, 13.46], [1.417, 7.201, 7.431], [7.954, 5.462, 11.818], [14.185, 11.788, 10.132], [8.409, 13.743, 6.499], [14.406, 3.692, 8.045], [4.424, 0.493, 1.778], [13.641, 8.684, 3.665], [10.03, 10.492, 4.843], [0.935, 11.148, 6.191], [3.364, 3.598, 8.652], [4.149, 7.06, 14.285], [10.072, 6.335, 4.819], [13.26, 12.892, 13.391], [11.787, 12.506, 7.878], [0.156, 1.764, 1.203], [4.313, 12.081, 4.42], [10.468, 6.02, 14.439], [4.165, 10.665, 0.875], [5.218, 1.429, 5.495]]}}, "run_times": ["melt and quench on a learned NEP in LAMMPS, and an anneal on PET-MAD-S 1.6, 6 runs (96 to 104 atoms): 678 to 1,009 s each on 4 vCPUs (AMD EPYC, Intel Xeon).", "r²SCAN+rVV10 relaxation in VASP, 6 runs (96 to 104 atoms): 379 to 1,520 s each on 16 vCPUs (AMD EPYC, Intel Xeon).", "r²SCAN response to a field in VASP, 3 runs (96 to 104 atoms): 2,020 to 2,859 s each on 16 vCPUs (AMD EPYC, Intel Xeon).", "r²SCAN+rVV10 force constants in VASP, 3 runs (96 to 104 atoms): 439 to 705 s each on 16 vCPUs (Intel Xeon).", "r²SCAN+rVV10 elastic constants in VASP, 6 runs (96 to 104 atoms): 758 to 1,542 s each on 16 vCPUs (AMD EPYC, Intel Xeon).", "HSE06 levels in VASP, 4 runs (96 to 104 atoms): 132 to 286 s each on 16 vCPUs (AMD EPYC, Intel Xeon).", "r²SCAN optical spectrum in VASP, 4 runs (96 to 104 atoms): 340 to 759 s each on 16 vCPUs (AMD EPYC, Intel Xeon).", "r²SCAN response to a field in VASP, with no result: 141 s on 16 vCPUs (AMD EPYC)."]}